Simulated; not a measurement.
{"formula": "Pd3Au2In2", "space_group": "R-3m", "property": "orbital make-up of the electronic states", "method": {"name": "r²SCAN, with Löwdin's projections of the states", "program": "our DFT code", "known_error": "In our tests on 61 crystals, our DFT code and VASP agreed within 0.05 eV on a centre and 1 point on a share nine times in ten, but another choice of orbitals often changes a share by 10 to 60% of itself, and typically moves a centre by 0.1 eV, or by 0.3 for an early metal's d and 0.7 for a metal's p."}, "notes": ["Our DFT code projects the states on free atoms' orbitals, made orthogonal by Löwdin's method, and our own script averages over energy, so counts and shares are approximate.", "A shell's centre is the mean energy of the middle 80% of its filled states, over all its element's atoms, and its marks are the means around their 10% and 90% points. Its count includes its share of the bonds, so a formally empty shell has one too.", "Energies are from the Fermi level, and states are counted down to −12 eV, or −17 for In 5s and In 5p. A shell may have gaps between its marks, so its centre is a mean and needn't be a level. Weight in a distant band can pull a mark far out, and the centre too.", "Densities of states are of both spins, and are converged to about 5%, except beside narrow peaks and in dips. Those at the Fermi level are averaged over about 0.1 eV, so beside a steep edge they take in its tail.", "The rest of the states lies in shells that aren't named, such as most elements' outer s, or in no orbital, as between the atoms. Most metals' empty p shells aren't projected on, so their neighbours' counts and shares take in part of that weight.", "These states are calculated without spin–orbit coupling, which would split Au 5d and In 5p."], "structure": {"cell": {"a": 4.558, "c": 20.421}, "sites": [["Pd", "3a", 0, 0, 0], ["Pd", "6c", 0, 0, 0.2742], ["Au", "6c", 0, 0, 0.1363], ["In", "6c", 0, 0, 0.409]], "relaxed_in": "r²SCAN", "starting_structure": "a calculated one from the Alexandria database"}, "values": {"filled_shells": {"Pd 4d": {"electrons_per_atom": 9.4, "centre_eV": -2.81, "lower_mark_eV": -4.9, "upper_mark_eV": -1.5}, "Au 5d": {"electrons_per_atom": 9.7, "centre_eV": -4.51, "lower_mark_eV": -5.8, "upper_mark_eV": -2.5}, "In 5s": {"electrons_per_atom": 1.2, "centre_eV": -6.11, "lower_mark_eV": -8.2, "upper_mark_eV": -1.3}, "In 5p": {"electrons_per_atom": 2.1, "centre_eV": -3.73, "lower_mark_eV": -6.6, "upper_mark_eV": -0.5}}, "states_at_the_fermi_level_per_eV_per_atom": 0.31, "mean_states_per_eV_per_atom_in_ranges_from_the_fermi_level": {"−1.5 to 0 eV": 0.43, "−0.3 to 0 eV": 0.34, "0 to 0.3 eV": 0.31, "0 to 1.5 eV": 0.31}, "shares_at_the_fermi_level_percent": {"In 5p": 34, "Pd 4d": 31, "In 5s": 8, "Au 5d": 8, "the rest": 19}, "states_at_the_fermi_level_per_eV_per_atom_of_its_element": {"Pd 4d": 0.23, "Au 5d": 0.085, "In 5s": 0.087, "In 5p": 0.38}}, "ground_state": {"method": "r²SCAN", "program": "our DFT code", "energy_above_hull_meV_per_atom": 67, "magnetic_order": "none"}, "notes_on_the_results": {"notes": ["Within 1.5 eV of the Fermi level the density of states, per eV and atom and averaged over about 0.1 eV, is highest (1.21) at the lower end of that range. Within 1.5 eV of the Fermi level it is lowest (0.26) at −1.05 eV."]}, "run_times": {"this_property": ["Our DFT code, r²SCAN single point with density of states (7 atoms, 9×9×9 k-mesh, 17×17×17 k-mesh for the density of states): 23 s on 16 vCPUs (AMD EPYC)."]}}